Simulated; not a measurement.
{"formula": "BaSrPtGe", "space_group": "R3m", "property": "optical response and colour of a metal", "method": {"name": "r²SCAN+rVV10", "program": "dft", "known_error": "In our tests on 21 metals, its reflectance near 633 nm missed the measured one by 4 percentage points in the median, but by 19 to 28 in copper, TiN and AuAl₂, and in an earlier test by 38 in VN."}, "notes": ["The spectrum is that of independent particles, without local fields or spin–orbit coupling. The free electrons' damping isn't calculated, but taken as 0.1 eV. The transitions between bands are smeared by 0.1 eV, and their lifetimes, which would smooth peaks and dips, are left out.", "A reflectance is a flat surface's at normal incidence, and the colour is that of its mirror reflection in daylight. They and ε are means over polarisations. The film is free-standing and has that mean ε, and the sunlight is AM1.5G. The sphere is far smaller than the wavelength, and a value for a range is a mean over photon energy.", "Local fields would change ε most for light polarised perpendicular to its layers.", "The lowest plasmon is taken as the first energy at which ε₁ rises through zero with an ε₂ under 2, or under 5 if that zero is sharp. The strongest peak of energy loss can lie far higher. Over 8 eV ε₁ often grazes zero, so the plasmon can be many eV wide, and another zero could have counted. Its energy hasn't been tested against measurement."], "values": {"unscreened_plasma_energy_of_free_electrons_eV": 2.43, "least_unscreened_plasma_energy_over_polarisations_eV": 0.61, "polarisation_of_plasmon_and_onset": "across c", "lowest_plasmon_eV": 9.54, "interband_onset_eV": null, "reflectance_percent": {"450 nm": 31, "550 nm": 45, "633 nm": 55, "650 nm": 56}, "permittivity_at_633_nm": {"ε1": -5.0, "ε2": 7.3}, "interband_ε2": {"0.5 eV": 47, "0.75 eV": 45, "1 eV": 25, "1.25 eV": 19, "1.5 eV": 13, "2 eV": 6.8, "3 eV": 4.1, "5 eV": 4.2}, "plasmonic_quality_−ε1/ε2_at_633_nm": 0.69, "colour_CIELAB": {"L*": 73, "a*": 6, "b*": 18, "C*": 19}, "sunlight_absorbed_by_an_opaque_piece_percent": 48, "daylight_through_a_10_nm_film_percent": 59, "width_of_hyperbolic_range_eV": 0.0, "absorption_of_a_small_sphere_in_water_um2_per_um3": {"400 to 700 nm": 36, "700 to 1350 nm": 8.3}, "mean_interband_ε2_from_800_to_2500_nm": 28}, "structure": {"cell": {"a": 4.424, "c": 25.242}, "sites": [["Ba", "3a", 0, 0, 0], ["Sr", "3a", 0, 0, 0.1616], ["Pt", "3a", 0, 0, 0.7507], ["Ge", "3a", 0, 0, 0.4182]], "relaxed_in": "r²SCAN+rVV10", "starting_structure": "a calculated one from the Alexandria database"}, "ground_state": {"method": "r²SCAN+rVV10", "program": "dft", "energy_above_hull_meV_per_atom": 101, "magnetic_order": "none"}, "notes_on_the_results": {"notes": ["The free electrons' plasma energy is 2.43 eV (2.9 across c and 0.6 along c). The plasmon is given for light polarised across c, where the crystal conducts best. That polarisation's ε₁ first rises through zero at 3.04 eV, but with an ε₂ of 4.0 that is too damped to count as a plasmon. With such a loss a zero counts only if its width is under a fifth of its energy, and this one's width is 1.46 eV. The lowest zero that is sharp, or has little loss, is the plasmon at 9.54 eV.", "Up to 8 eV, the mean ε₂ of the transitions between bands has a local peak of 5.9 at 3.9 eV. For light polarised across c, the ε₂ of the transitions between bands is already over 1 at 0.3 eV, the lowest energy that is looked at, so no onset is given. A clear window, in which it stays under 1 just above the plasmon, is looked for only where the plasmon lies under 5 eV.", "At 633 nm, by axis, ε is −7.2 + 7.8i across c and −0.68 + 6.3i along c. Depending on the polarisation, it reflects 63% across c and 37% along c, a contrast of 26 points.", "Between 0.5 and 5 eV, a small sphere of it in water absorbs with its most prominent peak at 2.34 eV, where its cross-section for each volume is 44 μm² per μm³ and ε is −3.4 + 4.6i for the polarisation that absorbs most. By 5 eV that cross-section has risen further, to 76. The sphere's plasmon needs ε₁ near −3.5 and a small ε₂.", "From 2.15 eV to 3.04 eV, ε₁ is negative for one polarisation and positive for another, and that is the widest of several such stretches. But to count as hyperbolic it has to be larger in size than ε₂ in both, and no such range is 0.05 eV wide. Within that stretch it comes nearest at 2.39 eV, where ε is −2.8 + 4.6i across c and 1.9 + 3.0i along c."]}, "run_times": {"this_property": ["r²SCAN+rVV10 single point with independent-particle optics (4 atoms, 400 k-points, 81 bands, k·p interpolation between the k-points): 53 s on 4 vCPUs (AMD EPYC)."]}}